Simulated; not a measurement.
{"formula": "CaLaPt2", "space_group": "Fm-3m", "property": "Bader charges", "method": {"name": "r²SCAN, with Bader's analysis of the density", "program": "our DFT code", "known_error": "In our tests on over 100 crystals, our DFT code's and VASP's mean charges of an element differed by 0.01 e in the median, and by about 0.3 e at most, in perchlorates, where our DFT code's match a calculation with all the electrons."}, "notes": ["A Bader charge is not an oxidation state: in a salt it's usually smaller, and in an alloy it also counts how the atoms share the space.", "Our own script averages the atoms' charges, and gives any maximum of the density on a bond between two like atoms of a non-metal or metalloid to those atoms.", "Electrons between the atoms, as in an electride, count as an atom's unless the density has a maximum there.", "The values leave out spin–orbit coupling.", "The remaining notes are on the crystal's structure and ground state.", "The crystal lies 59 meV per atom above another structure of this formula, one from Alexandria in space group Amm2."], "values": {"mean_charges_e": {"Ca": 1.37, "La": 1.55, "Pt": -1.46}, "mean_basin_volumes_Å3": {"Ca": 12.9, "La": 20.3, "Pt": 28.8}}, "structure": {"cell": {"a": 7.134}, "sites": [["Ca", "4a", 0, 0, 0], ["La", "4b", 0.5, 0.5, 0.5], ["Pt", "8c", 0.25, 0.25, 0.25]], "relaxed_in": "r²SCAN", "starting_structure": "a calculated one from the Alexandria database"}, "ground_state": {"method": "r²SCAN", "program": "our DFT code", "energy_above_hull_meV_per_atom": 59, "magnetic_order": "none"}, "run_times": {"this_property": ["Our DFT code, r²SCAN single point with Bader charges (4 atoms, 13×13×13 k-mesh): 9 s on 4 vCPUs (Intel Xeon)."]}}